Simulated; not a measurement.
{"material": "amorphous Ge₁₆S₈₄", "family": "infrared chalcogenide glasses", "design": {"base": "S", "second": "Ge", "second_percent": 16, "third": null, "third_percent": 0, "fourth": null, "fourth_percent": 0}, "nominal_atomic_percent": {"Ge": 16.0, "S": 84.0}, "method": "One cell of this glass, which learned potentials quenched from the melt and DFT then relaxed. One cell's values scatter about the glass's. The melts were cooled under a load, which was chosen to bring six trial glasses near their measured densities. So fast a quench leaves more disorder than a real glass has, and the composition may really crystallise or unmix. VASP then calculated the cells in r²SCAN+rVV10 at one k-point, without spin. A cell counts as relaxed if no force is over 0.15 eV/Å. A learned potential proposes how the ions follow a strain or a field, and directions in which it slides are pinned. That can leave one cell's modulus a fifth too high. The moduli are Voigt's averages, an upper bound. Neighbours are counted within 0.4 Å of the sum of their covalent radii but not across four-membered rings, and their means are over the atoms. The mean bond length averages each kind of bond's median. The formation energy is from the elements' crystals and molecules, whose runs had their own cutoff and k-meshes, with no correction. The electrons' responses are plain r²SCAN's. The spectrum is of independent electrons on a finer mesh, with the empty bands raised by HSE06's shift. Tauc's line is fitted where α is 100,000 to 400,000 per cm. The index is at 1550 nm, from that spectrum alone. The index leaves out the defects' absorption, below the Tauc gap or under 0.25 eV in r²SCAN. A nearly gapless cell's index can be a fifth from the others'.", "check_against_measurements": {"summary": "Against measurements on chalcogenide films and glasses, this method's mean error, and its root-mean-square error in a change, were: density 3% low and 4% (32 cases, and 1 with no value); Young's modulus 14% low and 20% (32 cases); index 7% high and 11% (18 cases); dielectric constant κ 4% high and 24% (8 cases, and 2 with no value); Tauc gap 22% low and 29% (27 cases). Over amorphous materials of all sorts, they were 1% high and 2% for 50 bond lengths, and 1% high and 13% for 53 coordination numbers. Between like materials the Tauc gap did no better than predicting no change. There were too few cases to judge dielectric constant κ. No formation energy or thermal conductivity was compared.", "properties": {"density": {"bar": "met", "least_change_taken_as_resolved": "10%"}, "Young's modulus": {"bar": "missed, with an error in a change of 20%, against a bar of 13% and 44% for predicting no change", "least_change_taken_as_resolved": "22%"}, "refractive index": {"bar": "missed, with an error in a change of 11%, against a bar of 3.5% and 22% for predicting no change", "least_change_taken_as_resolved": "13%"}, "mean bond length": {"bar": "missed, with an error in a change of 2.7% among films, against a bar of 2% and 22% for predicting no change", "least_change_taken_as_resolved": "4%"}, "mean coordination number": {"bar": "missed, with an error in a change of 13% (15% among films), against a bar of 10% and 69% for predicting no change", "least_change_taken_as_resolved": "17%"}}, "failed": {"Tauc gap, between like materials": "an error in a change of 29%, against a bar of 9% and 24% for predicting no change"}}, "atoms_in_the_cell": {"Ge": 16, "S": 84}, "density_g_per_cm3": 2.325, "youngs_modulus_gpa": 7.722, "mean_coordination": 2.32, "mean_bond_length_angstrom": 2.16, "formation_energy_ev_per_atom": -0.097, "static_dielectric_constant": 5.072, "refractive_index": 2.038, "bulk_modulus_gpa": 8.533, "shear_modulus_gpa": 2.862, "electronic_dielectric_constant": 4.282, "hse06_gap_between_levels_at_gamma_ev": 3.007, "failures": [], "structure_from_the_learned_potential": {"cubic_cell_side_angstrom": 13.861, "positions_angstrom": {"Ge": [[10.593, 0.622, 6.864], [13.041, 9.696, 12.685], [9.116, 3.412, 11.739], [8.511, 2.878, 8.386], [7.038, 10.455, 10.995], [8.584, 6.546, 5.453], [10.455, 4.258, 0.787], [3.198, 9.315, 6.047], [4.695, 11.009, 4.213], [10.077, 12.208, 5.012], [6.049, 5.854, 6.696], [6.509, 13.137, 3.348], [10.264, 11.143, 11.605], [7.326, 5.463, 13.85], [2.906, 1.368, 2.79], [11.051, 6.119, 3.465]], "S": [[6.123, 5.183, 8.831], [2.425, 6.33, 2.758], [3.909, 5.657, 6.004], [13.513, 5.063, 1.679], [6.017, 1.394, 3.881], [4.384, 1.743, 1.152], [1.781, 13.478, 1.957], [6.247, 0.305, 8.733], [0.076, 13.71, 3.066], [2.285, 4.756, 11.935], [10.118, 2.796, 6.844], [6.61, 1.945, 7.587], [7.302, 8.232, 10.844], [2.664, 12.522, 8.557], [6.797, 4.374, 1.891], [11.552, 0.021, 4.946], [7.418, 4.621, 5.439], [11.399, 9.814, 0.368], [9.419, 11.761, 2.904], [2.126, 6.988, 0.796], [1.338, 12.156, 10.102], [12.604, 7.157, 9.108], [3.063, 8.776, 0.665], [4.228, 8.789, 8.0], [11.983, 6.381, 5.468], [12.322, 4.258, 10.57], [0.92, 10.942, 13.374], [7.087, 7.813, 6.456], [8.852, 11.199, 9.906], [5.579, 10.341, 8.149], [12.559, 4.46, 0.001], [0.319, 7.564, 10.34], [9.424, 6.17, 0.218], [1.273, 8.189, 6.142], [5.212, 1.024, 10.403], [10.156, 13.123, 12.668], [3.25, 4.21, 7.262], [0.129, 0.99, 11.317], [12.684, 6.895, 2.126], [13.637, 11.051, 5.885], [5.609, 5.779, 2.741], [6.867, 11.295, 13.083], [3.068, 1.967, 13.452], [3.001, 11.5, 5.559], [1.768, 13.599, 11.488], [4.874, 12.045, 2.257], [12.564, 5.106, 8.73], [13.313, 1.705, 7.892], [6.57, 11.804, 5.125], [8.458, 13.465, 2.314], [13.461, 7.508, 12.268], [10.525, 3.995, 2.999], [9.806, 9.411, 12.991], [1.589, 10.102, 1.251], [10.367, 6.251, 6.76], [1.278, 2.736, 3.52], [3.721, 4.813, 2.546], [0.915, 0.859, 6.748], [9.09, 1.769, 10.255], [6.254, 0.589, 12.092], [8.863, 13.082, 6.696], [3.876, 3.699, 12.549], [10.616, 10.1, 5.542], [7.078, 4.286, 11.98], [12.001, 10.485, 7.002], [1.701, 4.028, 10.068], [2.525, 0.61, 8.028], [9.54, 2.46, 13.741], [12.02, 0.245, 8.548], [5.619, 7.498, 11.744], [13.518, 1.816, 2.638], [11.988, 13.192, 13.625], [5.393, 12.701, 12.854], [5.994, 7.29, 13.74], [12.999, 1.033, 13.126], [8.164, 5.08, 8.872], [9.19, 7.35, 3.486], [4.435, 8.814, 4.224], [0.238, 9.377, 4.825], [2.28, 5.438, 8.712], [4.139, 1.168, 4.661], [12.298, 10.69, 10.834], [10.571, 5.081, 11.274], [5.205, 11.221, 9.954]]}}, "structure_relaxed_by_dft": {"cubic_cell_side_angstrom": 14.015, "positions_angstrom": {"Ge": [[10.781, 0.532, 7.01], [13.24, 9.962, 12.795], [9.199, 3.447, 11.858], [8.665, 2.835, 8.491], [7.142, 10.519, 11.046], [8.577, 6.384, 5.558], [10.57, 4.417, 0.719], [3.324, 9.413, 6.033], [4.769, 11.297, 4.313], [10.173, 12.292, 5.138], [6.03, 5.578, 6.792], [6.537, 13.51, 3.494], [10.37, 11.304, 11.754], [7.35, 5.498, 13.954], [2.87, 1.449, 2.824], [11.132, 6.141, 3.57]], "S": [[6.202, 5.016, 8.965], [2.503, 6.512, 2.738], [3.848, 5.308, 6.23], [13.588, 5.249, 1.674], [5.951, 1.622, 3.915], [4.335, 1.855, 1.178], [1.792, 13.674, 2.01], [6.487, 0.176, 8.778], [0.045, 13.923, 3.068], [3.041, 4.964, 12.239], [10.328, 2.721, 6.991], [6.811, 1.839, 7.648], [7.424, 8.287, 10.943], [2.655, 12.543, 8.691], [6.841, 4.395, 1.841], [11.713, 13.911, 5.079], [7.455, 4.421, 5.511], [11.587, 9.932, 0.326], [9.358, 11.943, 3.065], [2.162, 7.226, 0.811], [1.288, 12.306, 10.217], [12.58, 7.257, 9.286], [3.031, 9.064, 0.771], [4.284, 8.869, 8.014], [11.991, 6.339, 5.613], [12.408, 4.212, 10.654], [0.859, 11.272, 13.654], [6.983, 7.588, 6.512], [8.991, 11.279, 10.008], [5.78, 10.294, 8.128], [12.63, 4.899, 13.931], [0.232, 8.091, 10.15], [9.434, 6.274, 0.166], [1.441, 8.184, 6.08], [5.247, 0.793, 10.327], [10.242, 13.264, 12.86], [3.19, 4.247, 7.817], [0.198, 1.079, 11.357], [12.805, 7.027, 2.35], [13.8, 11.03, 5.971], [5.694, 5.771, 2.771], [6.92, 11.398, 13.116], [2.896, 1.929, 13.655], [2.984, 11.59, 5.625], [1.748, 13.754, 11.593], [4.975, 12.344, 2.359], [12.793, 5.245, 8.903], [13.54, 1.609, 7.896], [6.499, 12.271, 5.341], [8.553, 13.746, 2.542], [0.003, 7.913, 12.18], [10.685, 4.037, 2.916], [10.008, 9.527, 13.093], [1.494, 10.313, 1.327], [10.367, 6.096, 6.88], [1.209, 2.822, 3.487], [3.736, 4.955, 2.516], [0.942, 0.667, 6.76], [9.204, 1.764, 10.411], [6.166, 0.511, 12.127], [9.055, 13.124, 6.899], [3.855, 3.079, 12.282], [10.729, 10.153, 5.566], [7.139, 4.292, 12.086], [12.119, 10.479, 7.031], [1.688, 4.936, 10.664], [2.555, 0.438, 8.026], [9.678, 2.559, 13.878], [12.26, 0.191, 8.673], [5.724, 7.521, 11.794], [13.608, 1.844, 2.633], [12.147, 13.441, 13.659], [5.394, 12.752, 12.861], [6.02, 7.327, 13.814], [13.107, 1.134, 13.107], [8.244, 5.034, 8.942], [9.188, 7.255, 3.609], [4.703, 9.076, 4.284], [0.306, 9.397, 4.87], [2.512, 5.847, 9.079], [4.091, 1.321, 4.717], [12.433, 10.978, 10.974], [10.72, 5.085, 11.425], [5.381, 11.294, 9.876]]}}, "run_times": ["melt and quench on a learned NEP in LAMMPS, and an anneal on PET-MAD-S 1.6, 6 runs (100 atoms): 1,136 to 1,209 s each on 4 vCPUs (AMD EPYC).", "r²SCAN+rVV10 relaxation in VASP, 6 runs (100 atoms): 272 to 668 s each on 16 vCPUs (AMD EPYC, Intel Xeon).", "r²SCAN response to a field in VASP, 4 runs (100 atoms): 689 to 2,400 s each on 16 vCPUs (AMD EPYC, Intel Xeon).", "r²SCAN+rVV10 force constants in VASP, 4 runs (100 atoms): 514 to 1,716 s each on 16 vCPUs (AMD EPYC, Intel Xeon).", "r²SCAN+rVV10 elastic constants in VASP, 5 runs (100 atoms): 724 to 1,658 s each on 16 vCPUs (AMD EPYC, Intel Xeon).", "HSE06 levels in VASP, 4 runs (100 atoms): 144 to 184 s each on 16 vCPUs (AMD EPYC, Intel Xeon).", "r²SCAN optical spectrum in VASP, 4 runs (100 atoms): 358 to 495 s each on 16 vCPUs (AMD EPYC, Intel Xeon).", "r²SCAN+rVV10 elastic constants in VASP, with no result: 809 s on 16 vCPUs (Intel Xeon)."]}